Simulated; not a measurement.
{"step": "the O vacancy + H₂ → 2 H on its cations", "site": "a vacancy of O", "place": "0.2 Å into the amorphous HfO₂ from interface 1, amorphous InGaZn₄O₇ under amorphous HfO₂", "stack": "amorphous HfO₂ on amorphous InGaZn₄O₇", "series": ["the reactions of one O vacancy (at O236, a vacancy of O) in a stack of amorphous HfO₂ on amorphous InGaZn₄O₇, by the reagent", "the step the O vacancy + H₂ → 2 H on its cations, at the O vacancy of amorphous HfO₂ in a stack of amorphous HfO₂ on amorphous InGaZn₄O₇, by its depth at interface 1, amorphous InGaZn₄O₇ under amorphous HfO₂"], "model": "The clean cell has 263 atoms and is 11.0 × 11.0 Å in the plane. It repeats 14 Å of amorphous InGaZn₄O₇ and 12 Å of amorphous HfO₂, with no vacuum. The periodic stack has 14 Å of amorphous InGaZn₄O₇ and 12 Å of amorphous HfO₂, with two abrupt interfaces and no hydrogen. Both glasses were melted and quenched together, with walls to keep their cations from mixing, on the learned potential NEP89, and then annealed on the learned potential PET-MAD, while a restraint kept the layers from polarising along the normal. This one was chosen from 10 that r²SCAN relaxed, by their energies, gaps, built-in fields and odd coordinations. r²SCAN aged it by keeping whichever of 560 local disturbances lowered it, and relaxed its atoms and its period at a fixed area. It is one model of many possible local structures.", "method": "Plane-wave PAW DFT in our DFT code, with waves that fade out about a cutoff of 510 eV and end at 561, the one k-point (¼, ¼, ¼) and 0.01 eV of Gaussian smearing. A model of springs sketched routes for this step, with its possible partners and the sides from which they meet. A learned potential followed those, and proposed 3 routes. The meta-GGA r²SCAN took a single point at each one's top, and relaxed the ends of each, with all atoms free in a fixed lattice. It ran a climbing-image nudged elastic band of five inner images on 1 of them. The screened hybrid HSE06 then relaxed that route's ends and band again. The values in the double range-separated hybrid HISS are single points on HSE06's structures. The values in r²SCAN+rVV10 and the GGA RPBE are single points on r²SCAN's structures. The periodic images of each stage's fitted dipole are removed by this study's own model of layered dielectrics. Every functional's start, top and end were solved with a search for lower electronic states. This is one step at one site of one model, and another mechanism can be lower. The energies have no vibrations, tunnelling or temperature.", "known_errors": "Against 10 measured activation energies of H₂'s reaction with dangling bonds and of the H's loss, with zero-point terms, HSE06 was 0.35 eV off on average (16% of their size). That missed our marks, but beat predicting no change between like cases. The others' mean misses were: HISS 0.36 eV (17%), r²SCAN 0.39 eV (18%). At the Si and Ge of a channel, its barriers counted from H₂ in the gas were on average 0.33 eV too low (21%), and its energies to free an H atom 0.48 eV too high (18%). Some of the measured barriers count from H₂ dissolved in the oxide, which could move that first error by 0.1 eV (6%) either way. Those are all in Si, SiGe, SiC or SiO₂, and no other material's, passivant's or step's energy was checked. In 162 cases drawn at random, a wider search from another seed found a top over 0.1 eV lower in r²SCAN for 11, by up to 1.05 eV (65% of its barrier). In 124 cases, VASP's r²SCAN barrier on the same structures differed by 0.01 eV on average (0.9%). A site alone was relaxed once from the clean stack's structure, with no search for lower forms. ", "notes": ["In HSE06 the path from the start has to climb at least 1.51 eV out of a well past the top, which is more than its barrier. So no rate is given that way.", "In HSE06 the path passes a well of at least 1.51 eV, so it is more than one step, and only one of its tops was climbed.", "In r²SCAN the path passes a well of at least 0.36 eV, so it is more than one step, and only one of its tops was climbed.", "The two paths differ in whether Zn24–O78 and Hf164–O233 change, so some of the functionals' spread may come from that."], "conventions": "The reaction energy is the end's less the start's. Each is this route's own local minimum, with the reactants or the products side by side, and their lowest form can lie well under it. Atoms keep their numbers in the clean stack, but for added ones and the site's own H, which follow those, and z runs across the layers. Each near atom is given in one periodic image, so a bond may cross the cell's edge. An IAO charge is an atom's charge in our DFT code's intrinsic atomic orbitals.", "bonds_in_HSE06": {"broken": ["Zn24–O78", "Zn24–Hf175", "Hf150–H265", "Hf164–O233", "Hf168–O218", "H264–H265"], "formed": ["Zn24–O68", "Zn24–H265", "Zn59–O122", "Hf145–H264", "Hf145–H265", "Hf175–H264", "Hf175–H265"]}, "barrier_eV": {"HSE06": 0.41, "HISS": 0.48, "r²SCAN": 0.39, "r²SCAN+rVV10": 0.4, "RPBE": 0.27}, "reverse_barrier_eV": {"HSE06": 1.98, "HISS": 2.23, "r²SCAN": 1.93, "r²SCAN+rVV10": 1.9, "RPBE": 1.5}, "reaction_energy_eV": {"HSE06": -1.57, "HISS": -1.75, "r²SCAN": -1.54, "r²SCAN+rVV10": -1.5, "RPBE": -1.22}, "eV over the neutral site alone and H₂ in the gas": {"start": {"HSE06": 0.6, "HISS": 0.52, "r²SCAN": 0.51, "r²SCAN+rVV10": 0.37, "RPBE": 0.99}, "top": {"HSE06": 1.0, "HISS": 1.0, "r²SCAN": 0.9, "r²SCAN+rVV10": 0.77, "RPBE": 1.26}, "end": {"HSE06": -0.98, "HISS": -1.23, "r²SCAN": -1.03, "r²SCAN+rVV10": -1.12, "RPBE": -0.24}}, "agreement_of_the_functionals": {"spread_of_the_barrier": "0.21 eV, or 51% of HSE06's barrier", "all_give_the_reaction_energy_one_sign": true}, "paths": {"HSE06": {"distance_along_it_angstrom": [0.0, 2.41, 4.37, 6.01, 7.68, 9.72, 11.96], "uncorrected_energy_eV": [0.0, 0.41, -0.49, -1.21, -0.52, 0.3, -1.58], "lengths_angstrom": {"Zn24–O68": [2.81, 2.67, 2.43, 2.02, 2.33, 2.3, 2.09], "Zn24–O78": [2.3, 2.44, 2.6, 2.58, 2.67, 2.77, 2.6], "Zn24–Hf175": [3.07, 3.05, 3.01, 3.88, 3.01, 3.09, 3.52], "Zn24–H265": [3.51, 2.55, 3.07, 2.85, 3.11, 2.45, 1.68], "Zn59–O122": [3.18, 3.21, 2.82, 2.87, 2.27, 2.28, 2.23], "Hf145–H264": [3.64, 2.18, 2.7, 2.82, 2.72, 2.24, 2.03], "Hf145–H265": [3.24, 2.14, 2.03, 2.08, 2.03, 2.11, 2.37], "Hf150–H265": [2.42, 3.4, 4.25, 4.25, 4.3, 3.63, 4.12], "Hf164–O233": [2.46, 2.44, 2.45, 2.47, 2.52, 2.74, 2.84], "Hf168–O218": [2.78, 2.72, 2.64, 2.55, 2.74, 2.89, 3.08], "Hf175–H264": [3.99, 2.99, 3.06, 3.13, 3.07, 2.39, 1.97], "Hf175–H265": [3.3, 2.56, 1.99, 2.01, 1.97, 2.17, 2.17], "H264–H265": [0.75, 0.78, 1.64, 2.44, 1.71, 0.81, 2.05]}}, "r²SCAN": {"distance_along_it_angstrom": [0.0, 1.48, 3.03, 4.36, 5.41, 6.83, 8.22], "uncorrected_energy_eV": [0.0, 0.19, 0.39, -0.31, -0.23, 0.05, -1.54], "lengths_angstrom": {"Zn24–O68": [2.77, 2.61, 2.4, 2.3, 2.27, 2.3, 2.09], "Zn24–Hf175": [3.04, 3.02, 3.02, 3.06, 3.07, 3.18, 3.52], "Zn24–H265": [3.47, 2.53, 2.53, 2.84, 2.89, 2.0, 1.67], "Zn59–O122": [3.23, 3.24, 3.25, 3.24, 2.41, 2.39, 2.24], "Hf145–H264": [3.64, 2.73, 2.18, 2.58, 2.58, 2.18, 2.02], "Hf145–H265": [3.24, 2.67, 2.14, 2.04, 2.03, 2.07, 2.36], "Hf150–H265": [2.42, 2.88, 3.43, 3.89, 3.96, 3.97, 4.13], "Hf168–O218": [2.75, 2.7, 2.73, 2.63, 2.71, 2.9, 3.06], "Hf175–H264": [3.98, 3.55, 2.94, 2.87, 2.78, 2.06, 1.96], "Hf175–H265": [3.29, 2.92, 2.5, 2.07, 2.02, 2.03, 2.17], "H264–H265": [0.75, 0.75, 0.78, 1.32, 1.26, 1.19, 2.05]}}}, "hydrogen's_vibrations_in_r²SCAN": {"moving_atoms_with_all_others_held": ["H264", "H265"], "harmonic_modes_per_cm": {"start": [366, 447, 552, 689, 756, 4315], "top": ["290i", 544, 681, 953, 1256, 3669], "end": [533, 756, 821, 1035, 1582, 1625], "H₂ in the gas": [4437]}, "zero_point_energy_to_add_eV": {"barrier": {"H": -0.001, "D": -0.001}, "top_over_H₂_in_the_gas": {"H": 0.17, "D": 0.12}, "reverse_barrier": {"H": 0.047, "D": 0.033}, "reaction_energy": {"H": -0.048, "D": -0.034}}}, "rates": {"about": "Estimates as (kT/h) exp(−barrier/kT), with any zero-point term above, and with no entropy or tunnelling. They are for atoms that already lie as at that end, so the supply of a reactant isn't in them. A barrier under 0.15 eV has none, nor has a path with no top between its ends, or an end that is held or that lies over a dip. The isotope ratio is from the harmonic partition functions of the modes above. An error of 0.1 eV is a factor of 18 at 125 °C, and of 6 at 400 °C.", "forward at 125 °C": {"log10_per_second": {"r²SCAN": 8.0, "r²SCAN+rVV10": 7.9, "RPBE": 9.5}, "spread_in_decades": 1.6, "rate_over_that_with_D_for_every_moving_H": 1.4}, "forward at 400 °C": {"log10_per_second": {"r²SCAN": 10.2, "r²SCAN+rVV10": 10.2, "RPBE": 11.1}, "spread_in_decades": 0.9, "rate_over_that_with_D_for_every_moving_H": 1.5}, "reverse at 125 °C": {"log10_per_second": {"HSE06": -12.7, "HISS": -15.9, "r²SCAN": -12.1, "r²SCAN+rVV10": -11.7, "RPBE": -6.7}, "spread_in_decades": 9.2, "rate_over_that_with_D_for_every_moving_H": 0.7}, "reverse at 400 °C": {"log10_per_second": {"HSE06": -2.0, "HISS": -3.9, "r²SCAN": -1.7, "r²SCAN+rVV10": -1.4, "RPBE": 1.6}, "spread_in_decades": 5.5, "rate_over_that_with_D_for_every_moving_H": 0.9}}, "electrons_in_HSE06": {"gap of amorphous InGaZn₄O₇, eV": 2.47, "start": {"iao_charges": {"H264": 0.02, "H265": 0.03, "Hf175": 1.19, "Hf145": 1.31, "Zn24": 1.01}, "localised orbitals over the valence edge of amorphous InGaZn₄O₇": [{"eV": 1.69, "spin": "both", "filling": 1.0, "largest_shares": {"Zn24": 0.34, "Hf175": 0.15, "Hf145": 0.1}}]}, "top": {"iao_charges": {"H264": 0.08, "H265": -0.06, "Hf175": 1.22, "Hf145": 1.33, "Zn24": 0.98}, "localised orbitals over the valence edge of amorphous InGaZn₄O₇": [{"eV": 2.04, "spin": "both", "filling": 1.0, "largest_shares": {"Zn24": 0.3, "Hf175": 0.11, "H265": 0.1, "O84": 0.05}}]}, "end": {"iao_charges": {"H264": -0.31, "H265": -0.48, "Hf175": 1.36, "Hf145": 1.44, "Zn24": 1.47}, "localised orbitals over the valence edge of amorphous InGaZn₄O₇": [{"eV": 0.33, "spin": "both", "filling": 1.0, "largest_shares": {"H264": 0.18, "H265": 0.12, "O139": 0.09, "O131": 0.07}}, {"eV": 5.47, "spin": "both", "filling": 0.0, "largest_shares": {"Hf175": 0.08, "H264": 0.06, "Hf145": 0.05, "Hf158": 0.03}}]}}, "ends_in_HSE06": {"start": [{"atom": "H264", "bonds_angstrom": {"H265": 0.748}}, {"atom": "H265", "bonds_angstrom": {"H264": 0.748, "Hf150": 2.424}, "bond_angles_degrees": [82.1]}, {"atom": "Hf175", "bonds_angstrom": {"O210": 1.914, "O243": 1.958, "O195": 2.029, "O220": 2.16, "Zn24": 3.068}}, {"atom": "Hf145", "bonds_angstrom": {"O71": 1.986, "O225": 2.019, "O238": 2.021, "O78": 2.036, "O201": 2.378}}, {"atom": "Zn24", "bonds_angstrom": {"O84": 2.046, "O129": 2.143, "O78": 2.297, "Hf175": 3.068}, "bond_angles_degrees": [80.2, 91.4, 103.1, 122.5, 126.4, 130.3]}], "end": [{"atom": "H264", "bonds_angstrom": {"Hf175": 1.969, "Hf145": 2.028}, "bond_angles_degrees": [136.1]}, {"atom": "H265", "bonds_angstrom": {"Zn24": 1.685, "Hf175": 2.169, "Hf145": 2.368}, "bond_angles_degrees": [109.5, 114.1, 131.8]}, {"atom": "Hf175", "bonds_angstrom": {"O210": 1.909, "H264": 1.969, "O243": 2.021, "O195": 2.034, "O220": 2.152, "H265": 2.169}}, {"atom": "Hf145", "bonds_angstrom": {"O71": 1.97, "H264": 2.028, "O78": 2.054, "O238": 2.094, "O225": 2.096, "O201": 2.325, "H265": 2.368}}, {"atom": "Zn24", "bonds_angstrom": {"H265": 1.685, "O84": 2.011, "O129": 2.013, "O68": 2.087}, "bond_angles_degrees": [95.6, 97.1, 98.9, 102.7, 107.9, 150.2]}]}, "near_atoms_in_HSE06_angstrom": {"start": {"H265": [0.79, 0.47, 1.06], "H264": [1.03, 1.1, 1.37], "Hf145": [-2.04, 0.57, -0.51], "O195": [1.6, -1.51, 0.83], "O71": [-1.46, 1.33, 1.24], "Zn24": [0.13, 0.48, -2.4], "Hf175": [0.95, -2.12, -0.99], "O139": [-0.95, -1.2, 2.13], "O191": [2.96, 1.01, -0.48], "O238": [-3.05, -0.97, 0.33], "O192": [0.46, 3.23, 0.25], "O78": [-1.64, 1.89, -2.01], "O129": [1.18, 2.33, -2.11], "Hf150": [3.14, -0.11, 1.22], "O243": [2.75, -1.59, -1.52], "O131": [-1.81, -3.14, -0.72], "Zn26": [-0.43, 3.37, -1.59], "Hf167": [2.4, 2.96, -0.53], "O201": [-2.98, -0.61, -2.34], "Hf168": [-2.47, -2.66, 1.32], "O80": [2.88, 1.51, 2.48], "O196": [2.12, -0.93, 3.23], "Zn29": [3.2, 0.33, -2.34], "O210": [0.82, -3.92, -0.37], "O251": [0.16, 2.15, 3.43], "O225": [-3.96, 1.17, -0.32], "Ga6": [-2.88, -2.45, -2.05], "O84": [-0.72, -0.18, -4.14], "O220": [0.89, -2.97, -2.97], "Hf159": [1.66, 0.94, 4.19], "O68": [2.31, -0.3, -3.99], "Zn46": [-4.71, 0.37, -2.0], "Zn28": [1.83, 3.12, -3.75], "O233": [0.11, 4.67, 2.73], "O230": [0.37, 2.42, -4.9], "O122": [3.53, 2.14, -3.84], "Ga7": [-0.82, 1.16, -5.41], "O218": [-3.68, -4.44, 3.07], "Hf164": [-1.83, -5.14, 3.65], "Zn59": [4.5, 3.6, -6.49]}, "top, those over 0.1 Å from the start": {"H265": [0.0, 0.0, 0.0], "H264": [-0.3, -0.06, 0.72], "O71": [-1.57, 1.38, 1.35], "Zn24": [0.19, 0.42, -2.51], "O192": [0.44, 3.12, 0.27], "O80": [2.77, 1.47, 2.35]}, "end, those over 0.1 Å from the start": {"H265": [0.22, -0.08, -1.58], "H264": [-0.82, -1.24, -0.25], "Hf145": [-1.88, 0.44, -0.62], "O195": [1.59, -1.38, 0.9], "O71": [-1.35, 1.2, 1.12], "Zn24": [0.57, 0.79, -2.99], "Hf175": [0.87, -2.03, -0.89], "O139": [-0.98, -1.27, 2.25], "O238": [-3.11, -1.02, 0.24], "O192": [0.5, 3.1, 0.16], "O129": [1.35, 2.5, -2.27], "O131": [-1.92, -3.33, -0.81], "O201": [-2.88, -0.68, -2.39], "Hf168": [-2.38, -2.62, 1.23], "Zn29": [3.36, 0.25, -2.1], "O210": [0.81, -3.84, -0.3], "O251": [0.01, 1.91, 3.28], "O225": [-3.83, 1.15, -0.33], "O84": [-0.66, -0.17, -4.25], "O220": [0.8, -2.77, -2.91], "O68": [2.33, 0.02, -3.79], "Zn46": [-4.59, 0.35, -1.97], "Zn28": [1.9, 3.38, -3.88], "O233": [0.39, 4.46, 2.68], "O122": [3.6, 2.63, -4.38], "Ga7": [-0.87, 1.19, -5.49], "O218": [-3.77, -4.55, 3.19], "Zn59": [4.41, 3.58, -6.23]}}, "run_times": ["r²SCAN relaxation in our DFT code (263 atoms): 108 s on 16 vCPUs (AMD EPYC).", "r²SCAN single point with a search for lower states in our DFT code, 5 runs (262 to 264 atoms): 173 to 600 s each on 32 vCPUs (AMD EPYC).", "sketches of the reaction's routes from a model of springs: 5 s on 2 vCPUs (AMD EPYC).", "searches for saddles and their ends with a learned potential, and not DFT (264 atoms): 46 s on one shared H100.", "r²SCAN single point in our DFT code, 3 runs (264 atoms): 58 to 118 s each on 16 vCPUs (AMD EPYC, Intel Xeon).", "r²SCAN relaxation of a reaction's end in our DFT code, 7 runs (262 to 264 atoms): 222 to 299 s each on 16 vCPUs (AMD EPYC).", "r²SCAN elastic band in our DFT code (264 atoms): 1,500 s on 32 vCPUs (AMD EPYC).", "HSE06 relaxation in our DFT code (263 atoms): 42 s on one H200.", "HSE06 single point with a search for lower states in our DFT code (263 atoms): 1,211 s on 32 vCPUs (AMD EPYC).", "HSE06 relaxation of a reaction's end in our DFT code, 3 runs (262 to 264 atoms): 28 to 29 s each on one H200.", "HSE06 elastic band in our DFT code (264 atoms): 332 s on one H200.", "HSE06 single point with a search for lower states in our DFT code, 2 runs (264 atoms): 67 to 73 s each on one H100.", "HSE06 single point with a search for lower states in our DFT code, 2 runs (262 to 264 atoms): 65 to 66 s each on one H200.", "HISS single point with a search for lower states in our DFT code (264 atoms): 91 s on one H200.", "HISS single point with a search for lower states in our DFT code (263 atoms): 1,617 s on 32 vCPUs (AMD EPYC).", "HISS single point with a search for lower states in our DFT code, 3 runs (262 to 264 atoms): 84 to 97 s each on one H100.", "RPBE single point with a search for lower states in our DFT code, 5 runs (262 to 264 atoms): 124 to 147 s each on 32 vCPUs (AMD EPYC).", "r²SCAN+rVV10 single point with a search for lower states in our DFT code, 5 runs (262 to 264 atoms): 150 to 464 s each on 32 vCPUs (AMD EPYC).", "r²SCAN displacements of hydrogen in our DFT code, 3 runs (264 atoms): 602 to 700 s each on 16 vCPUs (AMD EPYC)."]}